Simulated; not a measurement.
{"formula": "La5Au2Ge2", "space_group": "Cmce", "property": "relaxed structure and formation energy", "method": {"name": "r²SCAN", "program": "our DFT code", "known_error": "On alloys and other crystals with few anions or none in our tests, it missed measured formation enthalpies by 0.05 eV per atom and volumes by 1.5% on average. Its competing phases and elements may have used any of our builds. Put on one zero, their energies agreed within 0.13 meV per atom in nine of ten, but about one magnetic run in fifty ended in another state."}, "notes": ["A learned potential took the relaxation's first steps, and DFT finished it. No distortion of lower symmetry was looked for, except any that an order of spins or orbitals brings, so the crystal may be unstable against one.", "The values with spin–orbit coupling rest on a further run, with no atom moved. All the others leave it out. In our tests on six compounds, our DFT code and VASP differed by 0.01 eV per atom on average in the coupling's effect on the formation energy.", "The hull is built from a list of measured and predicted phases of these elements, in the same method. Most of those were relaxed by a learned potential and then loosely by DFT, which in a few left the potential's cell as it was.", "In our tests the cohesive energies of 22 transition metals missed by 0.4 eV per atom on average, and a compound carries its elements' errors in proportion.", "The states at the Fermi level are averaged over about 0.1 eV.", "A label such as La1 counts that element's sites, in the structure's order.", "The formation energy is relative to double hcp La, fcc Au and diamond Ge.", "Our list of phases has no other structure of this formula, so none was compared."], "values": {"formation_energy_eV_per_atom": -0.842, "energy_above_hull_meV_per_atom": 66, "cohesive_energy_eV_per_atom": 4.65, "band_gap_eV": 0.0, "states_at_fermi_level_per_eV_per_atom": 0.78, "unenhanced_sommerfeld_coefficient_mJ_per_K2_per_mol_of_atoms": 1.85, "density_g_per_cm3": 7.85, "volume_Å3_per_atom": 28.98, "magnetic_order": "none", "formation_energy_with_spin_orbit_eV_per_atom": -0.856, "band_gap_with_spin_orbit_eV": 0.0, "states_at_fermi_level_with_spin_orbit_per_eV_per_atom": 0.77, "dimensions_of_bonding": 3, "is_polar": false, "nearest_neighbours_Å": {"Ge–Ge": 2.98, "La–Au": 3.16}, "neighbours": {"La1": "2 Au at 3.19 Å, 4 Ge (2 at 3.19 and 2 at 3.20 Å) and 8 La (4 at 3.68 and 4 at 3.75 Å)", "La2": "3 Au (1 at 3.16, 1 at 3.19 and 1 at 3.25 Å), 3 Ge (1 at 3.17, 1 at 3.23 and 1 at 3.27 Å) and 4 La at 3.68 to 3.87 Å", "Au": "7 La (2 at 3.16, 3 at 3.19 and 2 at 3.25 Å)", "Ge": "1 Ge at 2.98 Å and 8 La at 3.17 to 3.27 Å"}, "lowest_mixture_of_other_formulas": [{"formula": "La4Ge3", "space_group": "I-43d", "share_of_atoms": 0.518, "formation_energy_eV_per_atom": -0.974, "structure_is_by_analogy": true}, {"formula": "LaAu", "space_group": "Cmcm", "share_of_atoms": 0.37, "formation_energy_eV_per_atom": -0.9, "structure_is_from": "the Materials Project"}, {"formula": "La2Au", "space_group": "Pnma", "share_of_atoms": 0.111, "formation_energy_eV_per_atom": -0.632, "structure_is_from": "the Materials Project"}], "energy_above_that_mixture_meV_per_atom": 66}, "structure": {"cell": {"a": 15.745, "b": 8.149, "c": 8.132}, "sites": [["La", "4a", 0, 0, 0], ["La", "16g", 0.1363, 0.1724, 0.3361], ["Au", "8d", 0.2026, 0, 0], ["Ge", "8f", 0, 0.1289, 0.6295]], "relaxed_in": "r²SCAN", "before_relaxation": {"source": "a calculated one from the Alexandria database", "space_group": "Cmce", "cell": {"a": 15.889, "b": 8.127, "c": 8.091}, "sites": [["La", "4a", 0, 0, 0], ["La", "16g", 0.1357, 0.1742, 0.3333], ["Au", "8d", 0.2044, 0, 0], ["Ge", "8f", 0, 0.1255, 0.6259]]}}, "notes_on_the_results": {"notes": ["No lower state came from starting with parallel or opposed spins."]}, "run_times": {"relaxation_and_ground_state": ["The learned potential PET-MAD, first guess at the structure, which DFT may not use (18 atoms): 10 s on 4 vCPUs (Intel Xeon).", "Our DFT code, r²SCAN single point, 2 runs (18 atoms): 28 s (72 k-points, light settings) and 56 s (3×3×3 k-mesh, spin-polarised) on 4 vCPUs (Intel Xeon).", "Our DFT code, r²SCAN single point, 10 runs: from 14 s (18 atoms, 72 k-points, spin-polarised, light settings) to 45 s (36 atoms, 36 k-points, spin-polarised, light settings) on 16 vCPUs (Intel Xeon), summing to 4.1 min.", "Our DFT code, r²SCAN relaxation (18 atoms, 90 k-points, 6 steps): 27 s on 16 vCPUs (Intel Xeon).", "Our DFT code, r²SCAN single point with band energies (18 atoms, 90 k-points, bands at 100 k-points): 42 s on 16 vCPUs (Intel Xeon).", "Our DFT code, r²SCAN single point with density of states (18 atoms, 36 k-points, 288-point k-mesh for the density of states): 39 s on 16 vCPUs (Intel Xeon).", "Our DFT code, r²SCAN+SOC single point with density of states (18 atoms, 36 k-points, 288-point k-mesh for the density of states): 73 s on 16 vCPUs (Intel Xeon).", "Together these used 2.0 vCPU-hours."]}}